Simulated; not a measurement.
{"material": "amorphous SiO₂/largely crystalline HfO₂ with an oxide layer of 50% Al and 50% Ta, at 10.9×10¹⁴ cations/cm²", "family": "thinner and thicker dipole layers between amorphous silica and largely crystalline hafnia", "design": {"dopant": "Ta", "codopant": "Al", "share": 50, "cations": 12}, "added_cations_1e14_per_cm2": {"Al": 5.44, "Ta": 5.44}, "method": "Learned potentials made this structure. NEP89 quenched the two films, and PET-MAD relaxed them, and then, with every mass set to 25 u, melted the middle of the stack at 5000 K, held it at 3200 K for 4.5 ps, cooled it to 1400 K in 9 ps and then to 100 K, and relaxed it. r²SCAN at 500 eV (PAW, Γ point, dipole correction) then relaxed it for up to 12 steps, towards 0.12 eV/Å. Atoms tagged 0 stayed where the potentials put them, and those tagged 2 moved as one body. The undoped stacks' and crystalline oxides' values were calculated beforehand in the DFT code, with the same PAW files. A threshold shift is the vacuum step of a blank, which is the same stack with a layer of HfO₂, less this stack's. The blank's layer has as many cations as this one. What HSE06 adds to the blank is taken from a blank with eight. No cell was tested for whether bonds still join the silica to the hafnia.", "check_against_measurements": "At this dose the method failed its check. With La, Al and Y, mean shifts from the blank were 0.37 V off, where predicting no shift gives 0.29, though the three came out in the measured order. From the stack with no layer, which wasn't the check's zero, they were 0.20 V off. The measured values were interpolated or scaled from other doses, and the other elements and quantities are unchecked at this one. Measured with Al alone, in other stacks: +40 mV for each 10¹⁴/cm² (Suarez-Segovia et al., IEEE Electron Device Letters), and +0.12 V for 0.56 nm of its oxide (Zheng et al., IEEE Transactions on Electron Devices, 2022). Measured with Ta alone, in other stacks: about +0.1 V from a cap of unknown dose (Sato et al., VLSI Symposium 2008).", "limits": "There is no silicon channel, gate metal or fixed charge, and the layer was put at the interface by hand. The potentials have no explicit long-range electrostatics. PET-MAD's energies favour large dipoles more than r²SCAN's do, so it probably exaggerates differences between layers. The slab's free faces can set its gap. The melt's height is fixed by an assumed volume for each oxide, which the added thickness mostly repeats.", "note": "This is one small glass. Its step scatters from glass to glass by 0.6 to 1.2 V, depending on the layer, so only the mean of many is a prediction. A state's shares are as the DFT code divides it among the atoms, and another division would give other shares.", "zero_of_the_shifts": "The blank only adds HfO₂ to HfO₂, which should shift nothing, yet its vacuum step lies 0.41 ± 0.05 V from that of the stack with no layer, for an unknown cause. So the zero of these shifts is unsure by about that much, and those from the blank were mostly more negative than the measured ones.", "threshold_shift_of_all_cells_V": {"mean": 0.024, "standard_error": 0.073, "cells": 128, "mean_from_the_stack_with_no_layer": 0.434}, "r2SCAN": {"vacuum_step_hafnia_less_silica_eV": 0.113, "slab_gap_eV": 3.622, "highest_filled_state_shares": {"O": 0.95, "Si": 0.0, "Hf": 0.05, "Ta": 0.0, "Al": 0.0}, "lowest_empty_state_shares": {"O": 0.33, "Si": 0.0, "Hf": 0.04, "Ta": 0.63, "Al": 0.0}, "threshold_shift_V": -1.551, "largest_force_left_eV_per_angstrom": 0.119, "dopants": {"Al": {"effective_coordination_number": 3.89, "oxygen_bond_angstrom": 1.78, "share_of_its_oxygens_on_Si": 0.32, "share_of_its_oxygens_on_Hf": 0.5}, "Ta": {"effective_coordination_number": 5.03, "oxygen_bond_angstrom": 1.948, "share_of_its_oxygens_on_Si": 0.13, "share_of_its_oxygens_on_Hf": 0.67}}, "Si_O_Si_bridges": 42, "oxygens_on_one_Si": 12, "O_O_bonds": 0}, "structure_from_the_learned_potentials": {"cell_angstrom": [10.5, 10.5, 31.0], "elements": "O Si Si O O Si Si O O Si O O O O O O Si Si O O O O O Si O O O O O Si O O Si Si Si O O O O O Si O Si O O Si O Si O O O O O O Si Si Si O Si O Si O O O O O Si Si Si O O O O O Hf O O O O O Hf O Hf O Hf O O O O Hf O O O O O Hf O Hf Hf O Hf O O Hf Hf O O O O Hf O O Hf O O Hf Hf O Hf Hf O Hf Hf O O O Hf O O O O Hf O Hf O O Hf Hf O O O O O O Ta Al Ta O O Al O Ta O O Ta O O Ta O O Ta O O O Al O O Al O O O O O O Al O O O O Al", "tags": "100010010110110111110011000011111010011100101100100110011100101100100111222212212121221211222221122221211212112212211212111111212112211222111111111111111111111111111111111111111111", "positions_angstrom": [[2.146, 6.861, 10.68], [0.858, 0.258, 6.826], [0.683, 7.931, 6.478], [0.767, 7.976, 8.108], [4.781, 6.692, 16.827], [5.648, 7.048, 6.733], [1.409, 3.101, 6.891], [3.832, 3.989, 13.847], [6.904, 7.275, 5.68], [3.444, 9.547, 11.117], [0.423, 7.874, 12.329], [8.52, 2.298, 8.354], [4.343, 8.217, 10.845], [1.897, 1.222, 13.813], [2.857, 6.079, 8.198], [2.11, 9.319, 10.259], [3.132, 5.41, 13.707], [6.036, 0.182, 10.728], [10.453, 5.627, 10.963], [4.081, 6.42, 12.837], [10.346, 3.455, 6.633], [1.143, 9.414, 5.944], [6.947, 1.492, 10.322], [10.158, 9.171, 11.708], [4.306, 6.373, 6.077], [8.108, 4.556, 7.132], [7.948, 8.412, 7.765], [8.141, 2.042, 5.88], [6.319, 10.302, 12.261], [7.874, 2.675, 9.788], [8.413, 5.597, 12.462], [1.672, 5.527, 12.959], [4.83, 6.858, 11.505], [8.178, 8.204, 6.144], [7.547, 9.779, 13.161], [1.36, 10.481, 8.349], [1.685, 6.778, 5.95], [3.957, 2.834, 9.666], [6.55, 9.486, 9.766], [4.203, 8.774, 14.712], [8.206, 0.493, 6.434], [6.148, 6.028, 7.881], [0.958, 1.478, 12.55], [6.993, 0.261, 7.529], [2.079, 6.769, 17.446], [1.029, 6.455, 11.814], [1.627, 2.932, 8.478], [8.802, 3.104, 6.957], [10.064, 9.122, 10.084], [5.395, 8.51, 7.462], [6.852, 3.969, 9.383], [1.676, 2.049, 11.155], [4.473, 5.61, 10.325], [9.749, 0.4, 6.948], [2.838, 5.842, 6.604], [2.362, 2.898, 9.93], [8.931, 5.164, 11.007], [8.322, 5.835, 9.596], [6.639, 9.308, 8.197], [1.596, 1.596, 6.258], [3.299, 6.029, 16.684], [2.412, 4.269, 6.318], [6.379, 6.897, 11.695], [4.428, 0.263, 10.563], [9.667, 7.594, 5.955], [8.064, 9.692, 5.439], [2.854, 5.758, 9.771], [0.899, 9.18, 9.199], [7.376, 5.182, 8.449], [8.826, 3.498, 10.799], [0.223, 0.092, 12.149], [2.166, 4.447, 10.343], [4.597, 6.611, 23.749], [4.267, 8.361, 25.56], [3.118, 10.111, 25.134], [7.076, 4.861, 25.514], [7.126, 4.327, 16.979], [9.52, 8.364, 25.558], [7.118, 10.115, 23.555], [1.836, 5.189, 19.626], [0.454, 1.362, 24.028], [4.639, 1.305, 14.188], [5.711, 4.861, 24.036], [5.886, 1.501, 21.731], [3.121, 3.111, 25.132], [1.823, 4.867, 25.51], [5.172, 6.378, 19.637], [7.124, 6.605, 23.553], [8.579, 4.696, 21.635], [2.009, 10.092, 21.369], [4.594, 3.111, 23.741], [4.593, 10.114, 23.75], [9.846, 6.615, 23.745], [1.822, 1.362, 25.5], [9.519, 4.867, 25.561], [10.096, 1.16, 20.024], [2.934, 7.791, 20.544], [8.374, 6.612, 25.138], [5.709, 1.364, 24.039], [9.517, 1.357, 25.556], [8.373, 3.112, 25.143], [9.35, 1.919, 16.037], [1.869, 3.115, 23.548], [7.298, 3.272, 21.411], [2.114, 3.479, 21.458], [7.124, 3.112, 23.556], [3.943, 10.124, 20.741], [9.845, 3.116, 23.752], [6.819, 3.11, 14.343], [0.463, 6.113, 18.394], [9.839, 10.112, 23.739], [7.078, 8.361, 25.506], [5.738, 8.005, 15.61], [1.869, 10.109, 23.547], [1.873, 6.611, 23.548], [4.483, 1.514, 20.291], [6.853, 5.736, 18.485], [4.263, 1.366, 25.56], [4.841, 8.352, 20.154], [3.121, 6.61, 25.136], [3.13, 1.613, 18.451], [2.345, 3.451, 18.426], [8.886, 6.628, 21.541], [6.617, 6.128, 14.644], [0.991, 2.739, 19.915], [4.332, 9.512, 18.319], [0.46, 4.866, 24.033], [3.272, 5.289, 21.671], [1.826, 8.364, 25.505], [8.925, 4.2, 15.192], [1.414, 10.34, 19.38], [8.372, 10.111, 25.136], [7.075, 1.366, 25.515], [7.54, 9.95, 21.486], [5.851, 8.566, 21.856], [4.266, 4.857, 25.555], [0.458, 8.365, 24.03], [5.707, 8.363, 24.036], [8.581, 8.469, 22.143], [8.994, 5.303, 18.24], [0.717, 4.915, 22.006], [6.488, 4.16, 19.709], [10.191, 2.407, 13.135], [0.985, 8.335, 21.997], [3.345, 0.017, 14.463], [5.156, 3.821, 10.417], [8.513, 8.595, 18.54], [7.148, 8.428, 14.001], [6.595, 9.458, 19.609], [2.724, 10.446, 18.013], [8.12, 0.578, 13.934], [6.133, 10.376, 17.878], [5.641, 3.306, 11.928], [0.044, 6.758, 20.326], [1.769, 6.564, 21.396], [3.45, 4.493, 17.198], [7.896, 7.057, 19.81], [9.177, 3.613, 17.26], [3.809, 3.5, 20.053], [5.798, 1.511, 18.613], [8.76, 2.341, 14.372], [9.099, 2.406, 18.629], [3.072, 9.787, 12.636], [2.639, 10.481, 16.247], [7.309, 6.769, 13.134], [5.942, 9.977, 16.086], [10.032, 7.884, 17.839], [4.796, 4.938, 20.634], [2.906, 1.611, 21.585], [8.392, 1.446, 21.154], [9.164, 9.763, 19.968], [0.554, 4.107, 17.413], [8.629, 9.077, 12.188], [7.079, 7.661, 17.439], [5.151, 2.877, 13.532], [2.876, 6.076, 15.131], [8.052, 10.178, 17.61], [0.476, 0.935, 21.808], [5.797, 4.593, 22.006], [7.178, 4.607, 15.25]]}, "structure_after_r2SCAN": {"cell_angstrom": [10.5, 10.5, 31.0], "elements": "O Si Si O O Si Si O O Si O O O O O O Si Si O O O O O Si O O O O O Si O O Si Si Si O O O O O Si O Si O O Si O Si O O O O O O Si Si Si O Si O Si O O O O O Si Si Si O O O O O Hf O O O O O Hf O Hf O Hf O O O O Hf O O O O O Hf O Hf Hf O Hf O O Hf Hf O O O O Hf O O Hf O O Hf Hf O Hf Hf O Hf Hf O O O Hf O O O O Hf O Hf O O Hf Hf O O O O O O Ta Al Ta O O Al O Ta O O Ta O O Ta O O Ta O O O Al O O Al O O O O O O Al O O O O Al", "tags": "100010010110110111110011000011111010011100101100100110011100101100100111222212212121221211222221122221211212112212211212111111212112211222111111111111111111111111111111111111111111", "positions_angstrom": [[2.156, 6.875, 10.658], [0.858, 0.258, 6.826], [0.683, 7.931, 6.478], [0.767, 7.976, 8.108], [4.97, 6.94, 16.779], [5.648, 7.048, 6.733], [1.409, 3.101, 6.891], [3.932, 4.104, 13.868], [6.904, 7.275, 5.68], [3.464, 9.573, 11.096], [0.419, 7.879, 12.302], [8.52, 2.298, 8.354], [4.347, 8.249, 10.745], [2.053, 1.322, 13.752], [2.857, 6.079, 8.198], [2.112, 9.336, 10.262], [3.225, 5.52, 13.692], [6.05, 0.201, 10.723], [10.503, 5.603, 10.961], [4.148, 6.477, 12.75], [10.346, 3.455, 6.633], [1.143, 9.414, 5.944], [6.966, 1.505, 10.316], [10.222, 9.222, 11.702], [4.306, 6.373, 6.077], [8.108, 4.556, 7.132], [7.948, 8.412, 7.765], [8.141, 2.042, 5.88], [6.352, 10.352, 12.255], [7.884, 2.69, 9.792], [8.422, 5.675, 12.402], [1.743, 5.581, 12.967], [4.895, 6.927, 11.434], [8.178, 8.204, 6.144], [7.63, 9.917, 13.138], [1.36, 10.481, 8.349], [1.685, 6.778, 5.95], [4.017, 2.865, 9.591], [6.567, 9.501, 9.763], [4.399, 8.916, 14.666], [8.206, 0.493, 6.434], [6.148, 6.028, 7.881], [1.069, 1.513, 12.518], [6.993, 0.261, 7.529], [2.299, 7.059, 17.37], [1.062, 6.466, 11.812], [1.627, 2.932, 8.478], [8.802, 3.104, 6.957], [10.074, 9.158, 10.079], [5.395, 8.51, 7.462], [6.852, 3.969, 9.383], [1.761, 2.037, 11.097], [4.529, 5.656, 10.279], [9.749, 0.4, 6.948], [2.838, 5.842, 6.604], [2.425, 2.91, 9.896], [8.967, 5.189, 10.981], [8.355, 5.838, 9.562], [6.639, 9.308, 8.197], [1.596, 1.596, 6.258], [3.493, 6.29, 16.61], [2.412, 4.269, 6.318], [6.44, 7.053, 11.638], [4.447, 0.292, 10.536], [9.667, 7.594, 5.955], [8.064, 9.692, 5.439], [2.895, 5.778, 9.774], [0.899, 9.18, 9.199], [7.376, 5.182, 8.449], [8.842, 3.523, 10.786], [0.367, 0.1, 12.156], [2.247, 4.449, 10.35], [4.899, 6.975, 23.663], [4.569, 8.725, 25.474], [3.42, 10.475, 25.048], [7.378, 5.225, 25.428], [7.405, 4.578, 16.93], [9.822, 8.728, 25.471], [7.42, 10.479, 23.468], [2.091, 5.495, 19.54], [0.756, 1.726, 23.942], [4.778, 1.42, 14.122], [6.013, 5.225, 23.95], [6.198, 1.824, 21.62], [3.423, 3.475, 25.046], [2.125, 5.231, 25.424], [5.478, 6.693, 19.577], [7.426, 6.969, 23.466], [8.87, 5.044, 21.563], [2.318, 10.467, 21.313], [4.896, 3.475, 23.655], [4.895, 10.478, 23.664], [10.147, 6.979, 23.658], [2.124, 1.726, 25.414], [9.821, 5.231, 25.475], [10.39, 1.482, 19.948], [3.245, 8.088, 20.448], [8.676, 6.976, 25.051], [6.011, 1.728, 23.953], [9.819, 1.721, 25.47], [8.674, 3.476, 25.056], [9.565, 2.121, 15.948], [2.171, 3.479, 23.462], [7.597, 3.619, 21.34], [2.385, 3.825, 21.374], [7.426, 3.476, 23.47], [4.226, 10.468, 20.609], [10.147, 3.48, 23.666], [6.931, 3.259, 14.331], [0.698, 6.412, 18.345], [10.141, 10.476, 23.653], [7.38, 8.725, 25.42], [5.957, 8.215, 15.605], [2.171, 10.473, 23.461], [2.175, 6.975, 23.462], [4.776, 1.865, 20.194], [7.146, 6.023, 18.437], [4.565, 1.73, 25.474], [5.133, 8.674, 20.074], [3.423, 6.974, 25.049], [3.403, 1.896, 18.354], [2.605, 3.733, 18.345], [9.135, 6.989, 21.494], [6.723, 6.263, 14.601], [1.263, 3.059, 19.824], [4.599, 9.774, 18.226], [0.762, 5.23, 23.947], [3.553, 5.612, 21.582], [2.128, 8.728, 25.418], [9.085, 4.369, 15.059], [1.678, 10.662, 19.325], [8.674, 10.475, 25.05], [7.377, 1.73, 25.429], [7.806, 10.322, 21.394], [6.13, 8.936, 21.77], [4.567, 5.221, 25.469], [0.76, 8.729, 23.943], [6.009, 8.727, 23.95], [8.865, 8.85, 22.038], [9.26, 5.572, 18.168], [1.01, 5.264, 21.924], [6.759, 4.442, 19.633], [10.316, 2.471, 13.05], [1.299, 8.696, 21.908], [3.507, 0.127, 14.432], [5.175, 3.859, 10.396], [8.778, 8.905, 18.466], [7.296, 8.544, 13.962], [6.882, 9.757, 19.497], [2.985, 10.717, 17.981], [8.206, 0.723, 13.877], [6.38, 10.656, 17.768], [5.691, 3.388, 11.904], [0.315, 7.1, 20.273], [2.052, 6.916, 21.317], [3.674, 4.754, 17.09], [8.184, 7.363, 19.728], [9.441, 3.894, 17.152], [4.077, 3.834, 19.942], [6.071, 1.797, 18.487], [8.898, 2.48, 14.314], [9.391, 2.686, 18.512], [3.152, 9.803, 12.625], [2.841, 10.663, 16.212], [7.363, 6.892, 13.082], [6.14, 10.212, 15.984], [10.276, 8.168, 17.746], [5.064, 5.26, 20.559], [3.226, 1.966, 21.506], [8.704, 1.797, 21.075], [9.428, 10.108, 19.845], [0.799, 4.4, 17.307], [8.688, 9.233, 12.136], [7.313, 7.925, 17.361], [5.268, 3.015, 13.541], [3.032, 6.294, 15.064], [8.291, 10.43, 17.46], [0.782, 1.305, 21.731], [6.086, 4.934, 21.919], [7.338, 4.764, 15.196]]}, "run_times": ["melt and quench of 2 cells with the learned potential PET-MAD, 64 runs (180 atoms): 3,320 to 6,117 s each on 4 vCPUs (AMD EPYC, Intel Xeon).", "r²SCAN relaxation, 128 runs (180 atoms): 128 to 906 s each on 16 vCPUs (AMD EPYC, Intel Xeon).", "HSE06 single point, 4 runs (180 atoms): 454 to 671 s each on 16 vCPUs (AMD EPYC)."]}